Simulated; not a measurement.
{"formula": "Sr2CuAgN", "space_group": "P4/mmm", "property": "optical response and colour of a metal", "method": {"name": "r²SCAN", "program": "dft", "known_error": "In our tests on 21 metals, its reflectance near 633 nm missed the measured one by 4 percentage points in the median, but by 19 to 28 in copper, TiN and AuAl₂, and in an earlier test by 38 in VN."}, "notes": ["The spectrum is that of independent particles, without local fields or spin–orbit coupling. The free electrons' damping isn't calculated, but taken as 0.1 eV. The transitions between bands are smeared by 0.1 eV, and their lifetimes, which would smooth peaks and dips, are left out.", "A reflectance is a flat surface's at normal incidence, and the colour is that of its mirror reflection in daylight. They and ε are means over polarisations. The film is free-standing and has that mean ε, and the sunlight is AM1.5G. The sphere is far smaller than the wavelength, and a value for a range is a mean over photon energy.", "r²SCAN puts the filled d bands of Cu and Ag too high, so any transitions from them begin too low, in a true metal by some tenths of an eV.", "The lowest plasmon is taken as the first energy at which ε₁ rises through zero with an ε₂ under 2, or under 5 if that zero is sharp. The strongest peak of energy loss can lie far higher. Over 8 eV ε₁ often grazes zero, so the plasmon can be many eV wide, and another zero could have counted. Its energy hasn't been tested against measurement."], "structure": {"cell": {"a": 5.384, "c": 3.751}, "sites": [["Sr", "2e", 0, 0.5, 0.5], ["Cu", "1a", 0, 0, 0], ["Ag", "1c", 0.5, 0.5, 0], ["N", "1b", 0, 0, 0.5]], "relaxed_in": "r²SCAN", "starting_structure": "a calculated one from the Alexandria database"}, "values": {"unscreened_plasma_energy_of_free_electrons_eV": 4.01, "least_unscreened_plasma_energy_over_polarisations_eV": 3.3, "polarisation_of_plasmon_and_onset": "along c", "lowest_plasmon_eV": 8.7, "interband_onset_eV": null, "reflectance_percent": {"450 nm": 42, "550 nm": 42, "633 nm": 36, "650 nm": 35}, "permittivity_at_633_nm": {"ε1": 4.0, "ε2": 7.2}, "interband_ε2": {"0.5 eV": 6.8, "0.75 eV": 6.1, "1 eV": 7.2, "1.25 eV": 6.4, "1.5 eV": 6.1, "2 eV": 7.1, "3 eV": 10, "5 eV": 2.2}, "colour_CIELAB": {"L*": 70, "a*": -3, "b*": -2, "C*": 4}, "sunlight_absorbed_by_an_opaque_piece_percent": 56, "daylight_through_a_10_nm_film_percent": 42, "width_of_hyperbolic_range_eV": 0.0, "absorption_of_a_small_sphere_in_water_um2_per_um3": {"400 to 700 nm": 21, "700 to 1350 nm": 12}, "mean_interband_ε2_from_800_to_2500_nm": 6.4}, "ground_state": {"method": "r²SCAN", "program": "dft", "energy_above_hull_meV_per_atom": 104, "magnetic_order": "none"}, "notes_on_the_results": {"notes": ["The free electrons' plasma energy is 4.01 eV (3.3 across c and 5.1 along c). The plasmon is given for light polarised along c, where the crystal conducts best. That polarisation's ε₁ first rises through zero at 4.56 eV, but with an ε₂ of 2.2 that is too damped to count as a plasmon. With such a loss a zero counts only if its width is under a fifth of its energy, and this one's width is 1.39 eV. The lowest zero that is sharp, or has little loss, is the plasmon at 8.70 eV.", "Up to 8 eV, the mean ε₂ of the transitions between bands has local peaks of 11 at 2.9 eV and 3.4 at 5.8 eV. For light polarised along c, the ε₂ of the transitions between bands is already over 1 at 0.3 eV, the lowest energy that is looked at, so no onset is given. A clear window, in which it stays under 1 just above the plasmon, is looked for only where the plasmon lies under 5 eV.", "At 633 nm, by axis, ε is 7.8 + 5.1i across c and −3.5 + 11i along c. Depending on the polarisation, it reflects 28% across c and 52% along c, a contrast of 24 points.", "Between 0.5 and 5 eV, a small sphere of it in water absorbs with its most prominent peak at 4.24 eV, where its cross-section for each volume is 83 μm² per μm³ and ε is −0.98 + 3.5i for the polarisation that absorbs most. The sphere's plasmon needs ε₁ near −3.5 and a small ε₂.", "From 1.15 eV to 3.01 eV, ε₁ is negative for one polarisation and positive for another, and that is the widest of several such stretches. But to count as hyperbolic it has to be larger in size than ε₂ in both, and no such range is 0.05 eV wide. Within that stretch it comes nearest at 2.63 eV, where ε is 4.6 + 10i across c and −3.7 + 7.8i along c."]}, "run_times": {"this_property": ["r²SCAN single point with independent-particle optics (5 atoms, 512 k-points, 76 bands, k·p interpolation between the k-points): 49 s on 4 vCPUs (AMD EPYC)."]}}